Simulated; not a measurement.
{"formula": "Li2TlYBr6", "space_group": "R3", "property": "refractive index and optical absorption", "method": {"name": "r²SCAN+rVV10 by independent particles, moved to HSE06's gap, without excitons, local fields, phonons or spin–orbit coupling", "program": "dft", "known_error": "In our tests on 54 crystals with direct gaps over 1.2 eV, it missed the refractive index measured below the gap by 3% on average, while Abbe numbers were about a quarter too high, and absorption near the edge was often only half the measured."}, "notes": ["If p, d or f levels of Tl form a band edge, spin–orbit coupling mixes them, which can brighten a weak or forbidden transition, though not one that parity forbids.", "The onsets share the error of HSE06's gap. In our tests on ten halides of Tl or Pb, HSE06 without spin–orbit coupling missed the measured gap by 0.3 eV on average, either way.", "In our tests on five halides of Tl or Pb, HSE06's gap with the coupling was 0.4 to 1.0 eV narrower than the measured one.", "Coordinates of k are in the reciprocal axes of the conventional cell.", "The remaining notes are on the crystal's structure and ground state.", "The gap of a halide in r²SCAN+rVV10 is typically 25 to 35% too narrow, by our tests.", "With spin–orbit coupling a gap in r²SCAN+rVV10 is usually too narrow, so it needn't be nearer the real one than the gap without."], "caution": "Some of these results are doubtful; see the notes after them.", "structure": {"cell": {"a": 7.167, "c": 19.406}, "sites": [["Li", "3a", 0, 0, 0], ["Li", "3a", 0, 0, 0.4882], ["Tl", "3a", 0, 0, 0.2087], ["Y", "3a", 0, 0, 0.6814], ["Br", "9b", 0.0043, 0.5783, 0.2531], ["Br", "9b", 0.0141, 0.3359, 0.0823]], "relaxed_in": "r²SCAN+rVV10", "starting_structure": "a calculated one from the Alexandria database"}, "values": {"refractive_index_at_long_wavelengths": 1.93, "electronic_permittivity": 3.72, "refractive_index_at_589_nm": 1.98, "refractive_index_at_589_nm_by_polarisation": {"across c": 1.99, "along c": 1.96}, "birefringence_at_long_wavelengths": 0.026, "birefringence_at_589_nm": 0.028, "abbe_number": 24, "onset_of_direct_absorption_at_1_per_μm_eV": 4.72, "onset_above_band_gap_eV": 0.07, "onset_of_direct_absorption_at_10_per_μm_eV": 4.75, "direct_absorption_at_589_nm_per_μm": 0, "efficiency_of_an_ideal_solar_cell_0.5_μm_thick_by_direct_absorption_percent": 0.0}, "ground_state": {"method": "r²SCAN+rVV10", "program": "dft", "energy_above_hull_meV_per_atom": 43, "magnetic_order": "none"}, "notes_on_the_results": {"notes": ["Every transition is moved up by 0.63 eV, which makes the least direct gap 4.72 eV, as in HSE06. The band gap in HSE06 is 4.66 eV, and without phonons nothing is absorbed between the two.", "The transition across r²SCAN+rVV10's least direct gap, at a point near k = (0.05, 0.16, 0.98), is weak: its Kane energy 2|p|²/m is 0.62 eV, as a mean over polarisations (0.74 across c and 0.38 along c). The first transition at that point whose mean Kane energy is 1 eV or more lies 1.50 eV higher. But absorption is strong just above that gap, so the transition across the least direct gap doesn't describe the edge.", "Up to 12 eV, the mean ε₂, smoothed by 0.1 eV, has 7 peaks, of which the lowest in energy and the most prominent are 2.4 at 4.9 eV, 4.9 at 6.3 eV, 4.4 at 7.8 eV and 4.2 at 8.7 eV.", "Spin–orbit coupling, which is left out, narrows the least direct gap by 0.31 eV, and may move the onsets by as much."]}, "run_times": {"this_property": ["HSE06 single point with band energies (10 atoms, 25 k-points, bands at 6 k-points): 31 s on 16 vCPUs (Intel Xeon).", "r²SCAN+rVV10 single point with independent-particle optics (10 atoms, 4×4×4 k-mesh, 93 bands, k·p interpolation between the k-points): 26 s on 4 vCPUs (Intel Xeon).", "r²SCAN+rVV10 single point with independent-particle optics (10 atoms, 4×4×4 k-mesh, 1 k-point for the optics, 31 empty bands): 33 s on 4 vCPUs (Intel Xeon).", "Together these used 12 vCPU-minutes."]}}